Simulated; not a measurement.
{"formula": "TbZnSn2", "space_group": "P4/nmm", "property": "relaxed structure and formation energy", "method": {"name": "r²SCAN", "program": "our DFT code", "known_error": "On compounds of trivalent lanthanides with 4f in the core in our tests, it missed measured volumes by 1.5% and five formation enthalpies by 0.1 eV per atom on average. Its competing phases and elements may have used one too. Put on one zero, their energies agreed within 0.13 meV per atom in nine of ten, but about one magnetic run in fifty ended in another state."}, "notes": ["A learned potential took the relaxation's first steps, and DFT finished it. No distortion of lower symmetry was looked for, except any that an order of spins or orbitals brings, so the crystal may be unstable against one.", "The values with spin–orbit coupling rest on a further run, with no atom moved. All the others leave it out. The coupling's change in the states at the Fermi level is from a coarse mesh of k-points, which in our tests left it up to 0.06 per eV per atom off.", "The hull is built from a list of measured and predicted phases of these elements, in the same method. Most of those were relaxed by a learned potential and then loosely by DFT, which in a few left the potential's cell as it was.", "The states at the Fermi level are averaged over about 0.1 eV.", "A label such as Sn1 counts that element's sites, in the structure's order.", "Our list of phases has no other structure of this formula, so none was compared.", "Tb is calculated as trivalent, with its 4f electrons held in the core, so their moment and levels are left out. Its PAW file is pslibrary's, regenerated with an added f projector that was set by agreement with VASP.", "Holding 4f in the core leaves false steps in formation energy from one lanthanide to the next. The energy above the hull mostly cancels these steps. r²SCAN puts grey tin, the reference for Sn, about 0.1 eV per atom too far below white tin, the metal (against the real difference in Mehl et al., arXiv:2010.07168). So a metal's formation energy can be about 0.1 eV too high for each Sn atom, as our fit to measured intermetallics also finds, with a wide scatter. That changes its energy above the hull only where elemental Sn is a competing phase. A frozen 4f shell overstates the lanthanides' contraction. In our r²SCAN tests against measured cells, insulators' volumes were typically 2% too large with Pr or Nd and 1 to 2% too small with Dy to Tm, against 0.5% too large with Y, La or Lu.", "Its values with spin–orbit coupling are our DFT code's without it, plus the changes that VASP finds in r²SCAN, since our DFT code can't add it with our PAW files that hold 4f electrons in the core."], "values": {"formation_energy_eV_per_atom": -0.499, "energy_above_hull_meV_per_atom": 27, "band_gap_eV": 0.0, "states_at_fermi_level_per_eV_per_atom": 0.38, "unenhanced_sommerfeld_coefficient_mJ_per_K2_per_mol_of_atoms": 0.91, "density_g_per_cm3": 8.26, "volume_Å3_per_atom": 23.21, "magnetic_order_without_4f_moments": "none", "formation_energy_with_spin_orbit_eV_per_atom": -0.499, "band_gap_with_spin_orbit_eV": 0.0, "states_at_fermi_level_with_spin_orbit_per_eV_per_atom": 0.39, "dimensions_of_bonding": 3, "is_polar": false, "nearest_neighbours_Å": {"Zn–Sn": 2.79, "Sn–Sn": 3.06, "Tb–Sn": 3.14}, "neighbours": {"Tb": "8 Sn (4 at 3.14 and 4 at 3.29 Å) and 4 Zn at 3.28 Å [distorted cuboctahedron]", "Zn": "4 Sn at 2.79 Å, 4 Zn at 3.06 Å and 4 Tb at 3.28 Å", "Sn1": "4 Sn at 3.06 Å and 4 Tb at 3.29 Å", "Sn2": "4 Zn at 2.79 Å and 4 Tb at 3.14 Å"}, "lowest_mixture_of_other_formulas": [{"formula": "TbZnSn", "space_group": "P6_3/mmc", "share_of_atoms": 0.75, "formation_energy_eV_per_atom": -0.702, "structure_is_from": "the Materials Project"}, {"formula": "Sn", "share_of_atoms": 0.25}], "energy_above_that_mixture_meV_per_atom": 27}, "structure": {"origin_choice": 2, "cell": {"a": 4.333, "c": 9.889}, "sites": [["Tb", "2c", 0.25, 0.25, 0.2493], ["Zn", "2a", 0.75, 0.25, 0], ["Sn", "2b", 0.75, 0.25, 0.5], ["Sn", "2c", 0.25, 0.25, 0.8223]], "relaxed_in": "r²SCAN", "before_relaxation": {"source": "a calculated one from the Materials Project", "space_group": "P4/nmm", "origin_choice": 2, "cell": {"a": 4.387, "c": 9.842}, "sites": [["Tb", "2c", 0.25, 0.25, 0.2473], ["Zn", "2a", 0.75, 0.25, 0], ["Sn", "2b", 0.75, 0.25, 0.5], ["Sn", "2c", 0.25, 0.25, 0.8146]]}}, "notes_on_the_results": {"notes": ["The formation energy is relative to hcp Tb (taken without spin, though weak 5d moments would lower it by about 20 meV per atom), hcp Zn and grey Sn.", "The relaxed crystal is itself among the listed phases, one from the Materials Project, and the Materials Project or the COD lists a sample in its space group.", "No lower state came from starting with parallel spins."]}, "run_times": {"relaxation_and_ground_state": ["The learned potential PET-OMat, first guess at the structure, which DFT may not use (8 atoms): 7 s on 4 vCPUs (Intel Xeon).", "Our DFT code, r²SCAN single point, 5 runs (8 atoms): from 8 s (192 k-points, light settings) to 19 s (486 k-points) on 4 vCPUs (AMD EPYC), summing to 75 s.", "Our DFT code, r²SCAN relaxation (8 atoms, 196 k-points, 6 steps): 19 s on 4 vCPUs (AMD EPYC).", "Our DFT code, r²SCAN single point with band energies (8 atoms, 256 k-points, bands at 126 k-points): 26 s on 4 vCPUs (AMD EPYC)."]}}